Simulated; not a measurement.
{"formula": "As2OS2", "space_group": "P1", "property": "lattice thermal conductivity", "of": {"temperature_K": 600}, "method": {"name": "the phonons' Boltzmann equation with three-phonon, four-phonon and isotope scattering, and wave-like tunnelling between branches, on forces from r²SCAN+rVV10", "program": "The DFT code, phono3py 4.13 and FourPhonon 1.3, with our own scripts for the force constants", "known_error": "Our test against measurement left out runs that failed such a check."}, "notes": ["The crystal is taken as perfectly ordered, and any mixing of its elements on one kind of site, as in a solid solution, would usually lower the conductivity, and greatly if their masses differ widely.", "An element's sites are numbered in the order in which the structure lists them.", "Wavevectors q are in the reciprocal axes of the conventional cell.", "The remaining notes are on the crystal's structure and ground state.", "The gap in r²SCAN+rVV10 is typically 20 to 30% too narrow, by our tests."], "caution": "Some of these results are doubtful; see the notes after them.", "values": {"conductivity_W_per_m_K": null}, "structure": {"cell": {"a": 4.366, "b": 5.495, "c": 9.51, "alpha": 64.83, "beta": 88.56, "gamma": 90.78}, "sites": [["As", "1a", 0, 0, 0], ["As", "1a", 0.0965, 0.1688, 0.4786], ["As", "1a", 0.6151, 0.3401, 0.215], ["As", "1a", 0.7988, 0.5123, 0.6938], ["O", "1a", 0.2179, 0.308, 0.2747], ["O", "1a", 0.7067, 0.206, 0.4188], ["S", "1a", 0.109, 0.4476, 0.9024], ["S", "1a", 0.168, 0.5624, 0.5065], ["S", "1a", 0.6249, 0.9457, 0.1869], ["S", "1a", 0.6912, 0.063, 0.7906]], "relaxed_in": "r²SCAN+rVV10", "starting_structure": "a calculated one from the Alexandria database"}, "ground_state": {"method": "r²SCAN+rVV10", "program": "dft", "energy_above_hull_meV_per_atom": 52, "magnetic_order": "none"}, "notes_on_the_results": {"notes": ["The conductivity isn't settled, since much of the heat would pass by tunnelling between modes, which this method overestimates in a crystal of weakly bound layers, chains or molecules.", "The solution itself came to 0.82 W/(m K), as a mean over directions. That and the figures below may be far off, and count as no values. The force constants were fitted to the forces in 296 randomly displaced supercells, with Born charges found by perturbation theory with r²SCAN.", "By direction, the solution came to 0.95 W/(m K) along a, 0.58 along b and 1.08 along c, and its principal values are 0.40, 0.93 and 1.11. The lowest lies 6° from the normal to a and c. The lowest isn't settled, since much of it is tunnelling between modes, which this method overestimates across weakly bound layers or chains.", "The heat capacity is 1.92 MJ/(m³ K). In displacements as large as classical thermal motion's, the cubic forces are 23% of the harmonic ones. The strongest bonds set that figure, which says little of a loosely held atom. Over all the modes, most of which carry little heat, the phonons' widths are on average 6.3% of their frequencies, and would be 4.1% without four-phonon scattering. Four-phonon collisions make 27% of the scattering of those that carry the heat.", "Half of the heat is carried by phonons below 37 cm⁻¹, and nine tenths below 355, in a spectrum that reaches 765 and whose widest gap runs from 387 to 469. Half is carried by free paths of over 4.8 nm, in modes that hold 1.4% of the heat capacity. Half is carried by phonons that are faster than 2.0 km/s, and half by those that live longer than 2.6 ps. These medians follow whichever modes still carry the heat, so more scattering can raise them.", "By frequency, in steps of 100 cm⁻¹ from zero, the shares of the heat are 79, 6, 3, 4, 0, 4 and 4%, with 1% above 700. By branch, counted from the lowest at each wavevector, the first 6 carry 21, 22, 23, 6, 4 and 1%, and the other 24 together 24%.", "These are the 8 modes with the largest shares of the heat on this mesh of 1,001 wavevectors, each with its number of equivalent wavevectors, its frequency, speed and lifetime, and their joint share: branch 3 at q = (0, 0, 1/7), ×2, 21 cm⁻¹, 4.0 km/s, 15 ps, 2.8%; branch 1 at q = (0, 1/11, 1/11), ×2, 7 cm⁻¹, 2.4 km/s, 37 ps, 2.5%; branch 3 at q = (−1/13, 1/11, 1/11), ×2, 27 cm⁻¹, 3.8 km/s, 11 ps, 1.6%; branch 3 at q = (0, 1/11, 1/11), ×2, 20 cm⁻¹, 3.3 km/s, 12 ps, 1.6%; branch 3 at q = (1/13, 0, 0), ×2, 20 cm⁻¹, 2.9 km/s, 13 ps, 1.5%; branch 2 at q = (0, 1/11, −4/77), ×2, 14 cm⁻¹, 2.5 km/s, 19 ps, 1.4%; branch 2 at q = (0, 1/11, 1/11), ×2, 11 cm⁻¹, 2.7 km/s, 15 ps, 1.3%; branch 2 at q = (0, 0, 1/7), ×2, 14 cm⁻¹, 2.6 km/s, 14 ps, 1.1%. The modes nearest Γ also stand for the longer waves that the mesh misses, so their shares, and those of the lowest frequencies, depend on the mesh. The four-phonon rates are sampled at random, so the lifetime and share of a mode that is scattered mostly that way can be far off.", "It would be 35% higher without four-phonon scattering, the same with one isotope of each element, and 1% lower by relaxation times, which treat every collision as resisting the flow. Tunnelling between modes gives 26% of it, or 0.21 W/(m K), which is left out of the shares of the heat above. Our own correction for the longest sound waves, which phono3py's mesh samples poorly, gives 8% of the conductivity. In grains of 100 nm, whose walls scatter every phonon, it is 0.75 W/(m K), or 91% as much. That includes 0.21 W/(m K) of tunnelling, which was calculated again with the walls' scattering added to the modes' widths. Of the heat in those grains, tunnelling aside, half is carried below 41 cm⁻¹ and nine tenths below 480, and the lowest three branches carry 61%. Tunnelling isn't calculated again for the mean values without four-phonon scattering and with one isotope of each element, but is held at 0.21 W/(m K).", "By the fitted force constants, the lowest optical mode at Γ is 53 cm⁻¹, with 66% of its kinetic energy on As (23% on As3 and 17% on As2), 19% on S and 15% on O; and the lowest mode of the waves that double the cell, at q = (0, 0, 1/2), is 25 cm⁻¹, moving the atoms mostly along b, with 63% of its kinetic energy on As (28% on As2 and 23% on As3), 23% on S (10% on S2) and 14% on O. Under 40 cm⁻¹ the fit can be off by tens of cm⁻¹, and can hide a weak instability. A mode can be low because its atoms are heavy, so these shares needn't show which atom is held most loosely.", "At 600 K its phonons are strongly damped. Heat then also shifts their frequencies, which is left out, and can change the value by a third or more.", "A separate calculation of its harmonic spectrum, by frozen waves, found no imaginary mode at its own wavevectors.", "The remaining notes are on the crystal's structure and ground state.", "The crystal's relaxation moved far from the starting structure."]}, "run_times": {"this_property": ["Drawing of randomly displaced supercells: 2 s on 4 vCPUs (AMD EPYC).", "r²SCAN+rVV10 single point, 296 runs: from 3 s (40 atoms, 2×2×2 k-mesh) to 44 s (50 atoms, 12 k-points) on 16 vCPUs, summing to 61 min.", "r²SCAN+rVV10 single point, 4 runs (30 atoms, 8 k-points): 16 s each on 4 vCPUs (Intel Xeon), summing to 64 s.", "r²SCAN DFPT permittivity and Born charges with their ground state (10 atoms, 120 k-points, further k-points of its own for the field's response): 76 s on 16 vCPUs (Intel Xeon).", "phono3py and FourPhonon, phonon Boltzmann transport with three-phonon scattering and randomly sampled four-phonon processes, after a fit of force constants to given forces (10 atoms, 1,001 three-phonon q-points): 16 min on 16 vCPUs (AMD EPYC).", "Together these used 21 vCPU-hours."]}}